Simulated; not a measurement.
{"formula": "CaCO3", "space_group": "R-3c", "property": "lattice thermal conductivity", "of": {"temperature_K": 600}, "method": {"name": "the phonons' Boltzmann equation with three-phonon, four-phonon and isotope scattering, and wave-like tunnelling between branches, on forces from r²SCAN", "program": "The DFT code, phono3py 4.13 and FourPhonon 1.3, with our own scripts for the force constants", "known_error": "In our tests near 300 K, some in PBEsol, crystals that were too anharmonic for this method or had imaginary modes came out at 0.3 to 4 times the measured value."}, "notes": ["Wavevectors q are in the reciprocal axes of the conventional cell.", "The remaining notes are on the crystal's structure and ground state.", "The gap in r²SCAN is typically 20 to 30% too narrow, by our tests."], "caution": "Some of these results are doubtful; see the notes after them.", "values": {"conductivity_W_per_m_K": null}, "structure": {"cell": {"a": 5.003, "c": 16.966}, "sites": [["Ca", "6b", 0, 0, 0], ["C", "6a", 0, 0, 0.25], ["O", "18e", 0.2571, 0, 0.25]], "relaxed_in": "r²SCAN", "starting_structure": "a calculated one from the Materials Project"}, "measured": ["The measured thermal conductivity of the lattice is 3.63 W/(m K), along c, in the direction of greatest conductivity, at 303 K, on a single crystal (quoted by Diment and Pratt, U.S. Geological Survey Open-File Report 88-690, 1988).", "The measured thermal conductivity of the lattice is 3.16 W/(m K), in the basal plane, in the direction of least conductivity, at 303 K, on a single crystal (quoted by Diment and Pratt, U.S. Geological Survey Open-File Report 88-690, 1988).", "Defects scatter too, so a real sample's value tends to lie below a perfect crystal's."], "ground_state": {"method": "r²SCAN", "program": "dft", "energy_above_hull_meV_per_atom": 0, "magnetic_order": "none"}, "notes_on_the_results": {"notes": ["The conductivity isn't settled, since the calculation gives its phonons a mean width of 14.8% of their frequencies, which is too wide for the method, whose limit is 8%. That width may be the method's error, since the crystal has stiff bonds, with phonons up to 1556 cm⁻¹, and where such bonds swing, as in a molecular ion, this method can overstate four-phonon scattering. Without four-phonon scattering, whose calculated rates are unsure once they are so high, the mean width would be 4.0%. The fitted force constants give no imaginary phonon.", "The solution itself came to 1.62 W/(m K), as a mean over directions. That and the figures below may be far off, and count as no values. In our tests, crystals that were too anharmonic mostly came out at 0.4 to 0.9 times their measured conductivities, but CuI at 4 times. The force constants were fitted to the forces in 96 randomly displaced supercells, with Born charges found by perturbation theory with r²SCAN.", "By direction, the solution came to 1.69 W/(m K) in the plane of a and b, and 1.48 along c.", "The heat capacity is 2.80 MJ/(m³ K). In displacements as large as classical thermal motion's, the cubic forces are 19% of the harmonic ones. The strongest bonds set that figure, which says little of a loosely held atom. Over all the modes, most of which carry little heat, the phonons' widths are on average 14.8% of their frequencies, and would be 4.0% without four-phonon scattering. Four-phonon collisions make 51% of the scattering of those that carry the heat.", "Half of the heat is carried by phonons below 93 cm⁻¹, and nine tenths below 303, in a spectrum that reaches 1556 and whose widest gap runs from 1096 to 1409. Half is carried by free paths of over 1.1 nm, in modes that hold 2.3% of the heat capacity. Half is carried by phonons that are faster than 3.4 km/s, and half by those that live longer than 0.37 ps. These medians follow whichever modes still carry the heat, so more scattering can raise them.", "By frequency, in steps of 50 cm⁻¹ from zero, the shares of the heat are 26, 25, 13, 11, 10, 5, 4 and 2%, with 3% above 400. By branch, counted from the lowest at each wavevector, the first 6 carry 17, 20, 17, 3, 4 and 3%, and the other 24 together 36%.", "These are the 8 modes with the largest shares of the heat on this mesh of 1,089 wavevectors, each with its number of equivalent wavevectors, its frequency, speed and lifetime, and their joint share: branch 3 at q = (0, 0, 1/3), ×2, 37 cm⁻¹, 5.6 km/s, 13 ps, 5.5%; branch 3 at q = (1/11, 0, 0), ×6, 54 cm⁻¹, 7.5 km/s, 2.0 ps, 4.5%; branch 1 at q = (0, 1/11, 1/3), ×6, 33 cm⁻¹, 4.0 km/s, 4.9 ps, 2.6%; branch 1 at q = (1/11, 0, 0), ×6, 24 cm⁻¹, 3.6 km/s, 5.2 ps, 2.6%; branch 2 at q = (1/11, 0, 0), ×6, 29 cm⁻¹, 4.4 km/s, 3.3 ps, 2.5%; branch 2 at q = (0, 1/11, 1/3), ×6, 45 cm⁻¹, 4.6 km/s, 3.3 ps, 2.4%; branch 2 at q = (1/11, 0, 1/3), ×6, 29 cm⁻¹, 3.0 km/s, 6.2 ps, 1.9%; branch 2 at q = (1/11, 1/11, 2/3), ×12, 63 cm⁻¹, 4.8 km/s, 1.5 ps, 1.7%. The modes nearest Γ also stand for the longer waves that the mesh misses, so their shares, and those of the lowest frequencies, depend on the mesh. The four-phonon rates are sampled at random, so the lifetime and share of a mode that is scattered mostly that way can be far off.", "It would be 106% higher without four-phonon scattering, the same with one isotope of each element, and the same by relaxation times. The rise without four-phonon scattering is more than those collisions' share suggests, partly since it rests on modes with little other scattering, which are sampled coarsely. Tunnelling between modes gives 48% of it, or 0.77 W/(m K), which is left out of the shares of the heat above. Our own correction for the longest sound waves, which phono3py's mesh samples poorly, gives 6% of the conductivity. In grains of 100 nm, whose walls scatter every phonon, it is 1.55 W/(m K), or 96% as much. That includes 0.77 W/(m K) of tunnelling, which was calculated again with the walls' scattering added to the modes' widths. Of the heat in those grains, tunnelling aside, half is carried below 109 cm⁻¹ and nine tenths below 322, and the lowest three branches carry 51%. With tunnelling, the conductivity within such a grain is 1.65 W/(m K) along a, 1.65 along b and 1.36 along c. Tunnelling isn't calculated again for the mean values without four-phonon scattering and with one isotope of each element, but is held at 0.77 W/(m K).", "By the fitted force constants, the lowest optical mode at Γ is 100 cm⁻¹, with 79% of its kinetic energy on O and 19% on Ca; and the lowest mode of the waves that double the cell, at q = (0, 1/2, 1), is 41 cm⁻¹, moving the atoms mostly perpendicular to c, with 55% of its kinetic energy on Ca and 44% on O. A mode can be low because its atoms are heavy, so these shares needn't show which atom is held most loosely.", "At 600 K its phonons are strongly damped. Heat then also shifts their frequencies, which is left out, and can change the value by a third or more. The widths and the four-phonon share may be too high, and the conductivity too low, since the crystal has stiff bonds, with phonons up to 1556 cm⁻¹, and where such bonds swing, as in a molecular ion, this method can overstate four-phonon scattering.", "A separate calculation of its harmonic spectrum, by frozen waves, found no imaginary mode at its own wavevectors.", "The remaining notes are on the crystal's structure and ground state.", "The crystal's relaxation began in space group P2_1/c with 20 atoms in the primitive cell, and ended within 0.03 Å of the higher symmetry of space group R-3c."]}, "run_times": {"this_property": ["Drawing of randomly displaced supercells: 1 s on 4 vCPUs (AMD EPYC).", "r²SCAN single point, 98 runs: from 4 s (30 atoms, 6 k-points) to 22 s (50 atoms, 2×2×2 k-mesh) on 4 vCPUs (AMD EPYC), summing to 19 min.", "r²SCAN single point, 2 runs (50 atoms, 12 k-points): 8 to 9 s each on 16 vCPUs (AMD EPYC).", "r²SCAN DFPT permittivity and Born charges with their ground state (10 atoms, 108 k-points, further k-points of its own for the field's response): 9 s on 16 vCPUs (AMD EPYC).", "phono3py and FourPhonon, phonon Boltzmann transport with three-phonon scattering and randomly sampled four-phonon processes, after a fit of force constants to given forces (10 atoms, 1,089 three-phonon q-points): 6.4 min on 16 vCPUs (AMD EPYC).", "Together these used 3.1 vCPU-hours."]}}